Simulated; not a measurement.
{"formula": "K2CuF5", "space_group": "P4/mmm", "property": "relaxed structure and formation energy", "method": {"name": "r²SCAN", "program": "dft", "known_error": "On oxides and halides in our tests, it missed measured formation enthalpies by 0.07 eV per atom and volumes by 1% on average. Its competing phases and elements may have used any of our builds. Put on one zero, their energies agreed within 0.13 meV per atom in nine of ten, but about one magnetic run in fifty ended in another state."}, "notes": ["A learned potential took the relaxation's first steps, and DFT finished it. No distortion of lower symmetry was looked for, except any that an order of spins or orbitals brings, so the crystal may be unstable against one.", "The hull is built from a list of measured and predicted phases of these elements, in the same method. Most of those were relaxed by a learned potential and then loosely by DFT, which in a few left the potential's cell as it was.", "In our tests the cohesive energies of 22 transition metals missed by 0.4 eV per atom on average, and a compound carries its elements' errors in proportion.", "A label such as F1 counts that element's sites, in the structure's order.", "The formation energy is relative to bcc K, fcc Cu and F₂ molecules.", "Its gap is called direct or indirect in the zone of the magnetic cell, which is twice as large as the crystal's primitive cell and folds its bands.", "r²SCAN can choose the wrong magnetic order, or give one to a crystal that really has none."], "caution": "Some of these results are doubtful; see the notes after them.", "values": {"formation_energy_eV_per_atom": -2.446, "energy_above_hull_meV_per_atom": 16, "cohesive_energy_eV_per_atom": 3.69, "band_gap_eV": 1.39, "gap_is_direct": false, "least_direct_gap_eV": 1.41, "density_g_per_cm3": 3.01, "volume_Å3_per_atom": 16.33, "magnetic_order": "antiferromagnetic", "kind_of_order_is_decided_in_this_method": true, "net_moment_μB_per_formula_unit": 0.0, "dimensions_of_bonding": 3, "is_polar": false, "nearest_neighbours_Å": {"Cu–F": 1.87, "K–F": 2.82}, "neighbours": {"K": "10 F (8 at 2.82 and 2 at 2.94 Å)", "Cu": "6 F (4 at 1.87 and 2 at 1.89 Å) [CuF₆ octahedron]", "F1": "2 Cu at 1.89 Å (180° apart) and 4 K at 2.94 Å", "F2": "1 Cu at 1.87 Å and 4 K at 2.82 Å"}, "shortest_distances_of_other_pairs_Å": {"K–Cu": 3.49, "K–K": 3.78, "Cu–Cu": 3.78}, "lowest_mixture_of_other_formulas": [{"formula": "K3CuF6", "space_group": "P2_1/c", "share_of_atoms": 0.625, "formation_energy_eV_per_atom": -2.57, "structure_is_from": "Alexandria"}, {"formula": "KCuF4", "space_group": "Cmcm", "share_of_atoms": 0.375, "formation_energy_eV_per_atom": -2.201, "structure_is_from": "our own calculations"}], "energy_above_that_mixture_meV_per_atom": -14}, "structure": {"cell": {"a": 5.881, "c": 3.777}, "sites": [["K", "2e", 0, 0.5, 0.5], ["Cu", "1a", 0, 0, 0], ["F", "1b", 0, 0, 0.5], ["F", "4j", 0.2253, 0.2253, 0]], "relaxed_in": "r²SCAN", "before_relaxation": {"source": "a calculated one from the Alexandria database", "space_group": "P4/mmm", "cell": {"a": 5.888, "c": 3.944}, "sites": [["K", "2e", 0, 0.5, 0.5], ["Cu", "1a", 0, 0, 0], ["F", "1b", 0, 0, 0.5], ["F", "4j", 0.2272, 0.2272, 0]]}}, "notes_on_the_results": {"notes": ["Through its 6 F, Cu shares corners with 2 Cu (Cu–F–Cu 180°). That count leaves out K.", "The crystal lies 16 meV per atom above another structure of this formula, one from our own calculations in space group Pnma. That structure has a formation energy of −2.462 eV per atom and 14.3 Å³ per atom, and is listed with 32 atoms in its primitive cell. On its own mesh of k-points, that structure's gap is 1.8 eV in r²SCAN (a full calculation may find another magnetic order, and a gap that differs by about 1 eV).", "The relaxed crystal is itself among the listed phases, one from Alexandria.", "Without a U, the gap in r²SCAN of a compound with moments on an open d shell can be several times too narrow."]}, "run_times": {"relaxation_and_ground_state": ["The learned potential PET-MAD, first guess at the structure, which DFT may not use (8 atoms): 15 s on 4 vCPUs (AMD EPYC).", "r²SCAN single point, 13 runs: from 6 s (8 atoms, 90 k-points, light settings) to 24 s (8 atoms, 384 k-points, spin-polarised) on 4 vCPUs, summing to 2.9 min.", "r²SCAN single point (8 atoms, 300 k-points, spin-polarised): 3 s on one H100 GPU.", "r²SCAN relaxation (8 atoms, 300 k-points, spin-polarised, 8 steps): 13 s on 16 vCPUs (AMD EPYC).", "r²SCAN relaxation (16 atoms, 32 k-points, spin-polarised, 5 steps): 20 s on 4 vCPUs (Intel Xeon 6975P-C).", "r²SCAN single point with band energies, 3 runs (16 atoms, 192 k-points, spin-polarised): from 23 s (bands at 41 k-points) to 46 s (bands at 36 k-points) on 4 vCPUs (Intel Xeon), summing to 1.8 min.", "Together these used 24 vCPU-minutes and 3 s of an H100."]}}